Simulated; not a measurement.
{"formula": "BiSb2As", "space_group": "R3m", "property": "Mössbauer parameters", "of": {"nucleus": "121Sb"}, "method": {"name": "r²SCAN+rVV10", "program": "dft", "known_error": "In our tests its isomer shifts missed 16 measured ones by 0.5 mm/s on average, and its quadrupole couplings missed 83 measured ones of various elements, three of them Sb's, by 10% in the median."}, "notes": ["The parameters are for atoms at rest. Velocities are for the γ ray of 37.13 keV. The coupling is eQVzz, for the ground level's tabulated quadrupole moment Q of −543 mb (Stone, IAEA, INDC(NDS)-0833, 2021). A site's number counts its element's sites in the structure's order.", "The isomer shift is against InSb, from the density at the nucleus by a straight line that is fitted to the measured shifts of 16 sites. In our tests that line put InSb itself at +0.47 mm/s, and not at zero. How well it ranks similar crystals hasn't been tested.", "Spin–orbit coupling is left out, which can move the gradients at and beside Bi and Sb. In our tests it moved some heavy elements' by next to nothing, and Bi's in Bi₂Se₃ by over half."], "values": {"sites": {"Sb1": {"isomer_shift_mm_per_s": -2.79, "quadrupole_coupling_mm_per_s": 6.53, "Vzz_1e21_V_per_m2": -14.9, "asymmetry": 0, "Vzz_axis": "along c"}, "Sb2": {"isomer_shift_mm_per_s": -2.51, "quadrupole_coupling_mm_per_s": 1.39, "Vzz_1e21_V_per_m2": -3.17, "asymmetry": 0, "Vzz_axis": "along c"}}, "mean_isomer_shift_mm_per_s": -2.65}, "structure": {"cell": {"a": 4.134, "c": 24.979}, "sites": [["Bi", "3a", 0, 0, 0], ["Sb", "3a", 0, 0, 0.2111], ["Sb", "3a", 0, 0, 0.4015], ["As", "3a", 0, 0, 0.8227]], "relaxed_in": "r²SCAN+rVV10", "starting_structure": "a calculated one from the Alexandria database"}, "ground_state": {"method": "r²SCAN+rVV10", "program": "dft", "energy_above_hull_meV_per_atom": 76, "magnetic_order": "none"}, "notes_on_the_results": {"notes": ["By Löwdin's projections, Sb1's valence shell holds 1.81 s and 3.04 p electrons, of which the p orbital along the axis of Vzz holds 1.15 electrons, and the two across it 0.95 each on average; Sb2's valence shell holds 1.78 s and 3.15 p electrons, of which the p orbital along the axis of Vzz holds 1.09 electrons, and the two across it 1.03 each on average. These counts move charge from anions to cations, so they compare only between sites with like neighbours, and to about 0.03 electron. In our tests an imbalance of under 0.2 electron followed the gradient poorly. In a few test crystals an s electron was worth about −19 mm/s of shift, and a p electron +1."]}, "run_times": {"this_property": ["r²SCAN+rVV10 single point with electric field gradients, 2 runs (4 atoms): 14 s (3,200 k-points) and 28 s (10,584 k-points) on 16 vCPUs (AMD EPYC).", "r²SCAN+rVV10 single point (4 atoms, 2,048 k-points): 44 s on 4 vCPUs (AMD EPYC).", "Together these used 14 vCPU-minutes."]}}